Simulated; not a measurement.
{"formula": "Au2O2(SO4)", "space_group": "Pc", "property": "elastic stiffness", "method": {"name": "r²SCAN, from the stresses under strains of about 1% with the atoms relaxed, at 0 K", "program": "dft", "known_error": "In our tests of r²SCAN on semiconductors and insulators without moments, the bulk modulus was typically 6% from the measured one (167 crystals), and the shear modulus 4%, mostly too high (57)."}, "notes": ["The constants are the independent ones, in Voigt's notation, with x along a and y in the plane of a and b.", "The first three moduli are a polycrystal's, as Hill's means of Reuss's and Voigt's bounds, and they give the sound speeds and the Debye temperature. The hydrostatic bulk modulus is a single crystal's, in the limit of zero pressure. The minimum conductivity is Cahill's estimate of what vibrations alone would carry in the same solid fully disordered, at high temperature, and isn't the crystal's.", "An elastically stable crystal can still have unstable vibrations.", "The values leave out spin–orbit coupling.", "The remaining notes are on the crystal's structure and ground state.", "In our tests on compounds of Rh, Ir, Pd, Pt or Au with oxygen or a halogen, the gap in r²SCAN was typically 30 to 50% narrower than HSE06's, which may itself be too wide."], "caution": "Some of these results are doubtful; see the notes after them.", "structure": {"cell": {"a": 7.077, "b": 4.566, "c": 7.755, "beta": 104.54}, "sites": [["Au", "2a", 0, 0.1691, 0], ["Au", "2a", 0.3582, 0.3209, 0.6098], ["S", "2a", 0.6826, 0.175, 0.1979], ["O", "2a", 0.1176, 0.5056, 0.1365], ["O", "2a", 0.2415, 0.0123, 0.9632], ["O", "2a", 0.5167, 0.3253, 0.2444], ["O", "2a", 0.6334, 0.1351, 0.6498], ["O", "2a", 0.7341, 0.3239, 0.0454], ["O", "2a", 0.8536, 0.1838, 0.3543]], "relaxed_in": "r²SCAN", "starting_structure": "a calculated one from the Alexandria database"}, "values": {"bulk_modulus_GPa": 46.4, "shear_modulus_GPa": 25.8, "young_modulus_GPa": 65.2, "poisson_ratio": 0.27, "elastically_stable": true, "elastic_constants_GPa": {"C11": 116, "C12": 45.9, "C13": 38.8, "C22": 105, "C23": 31.6, "C33": 42.3, "C44": 24.4, "C55": 24.5, "C66": 60.5, "C15": 27.2, "C25": 15.1, "C35": 6.4, "C46": 18.2}, "density_g_per_cm3": 7.15, "hydrostatic_bulk_modulus_GPa": 37.6, "bulk_modulus_bounds_GPa": [37.6, 55.1], "shear_modulus_bounds_GPa": [19.8, 31.7], "universal_anisotropy_index": 3.5, "bulk_over_shear_modulus": 1.8, "young_moduli_along_x_y_z_GPa": [59.8, 76.4, 25.6], "linear_compressibilities_along_x_y_z_per_TPa": [3.15, 3.82, 19.6], "longitudinal_sound_speed_km_per_s": 3.36, "transverse_sound_speed_km_per_s": 1.9, "mean_sound_speed_km_per_s": 2.11, "debye_temperature_K": 264, "minimum_lattice_thermal_conductivity_W_per_m_K": 0.7}, "ground_state": {"method": "r²SCAN", "program": "dft", "energy_above_hull_meV_per_atom": 80, "magnetic_order": "none"}, "notes_on_the_results": {"notes": ["The crystal is so anisotropic that its polycrystal's moduli are only a rough guide."]}, "run_times": {"this_property": ["r²SCAN relaxation in a fixed cell for the elastic constants, 9 runs (18 atoms, 80 k-points): from 16 s (3 steps) to 42 s (6 steps) on 16 vCPUs (AMD EPYC), summing to 3.9 min."]}}